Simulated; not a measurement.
{"material": "amorphous SiO₂/largely crystalline HfO₂ with an oxide layer of 50% Ca and 50% U", "family": "dipole layers between amorphous silica and largely crystalline hafnia", "design": {"dopant": "U", "codopant": "Ca", "share": 50}, "added_cations_1e14_per_cm2": {"Ca": 3.63, "U": 3.63}, "method": "Learned potentials made this structure. NEP89 quenched the two films, and PET-MAD relaxed them, and then, with every mass set to 25 u, melted the middle of the stack at 5000 K, held it at 3200 K for 4.5 ps, cooled it to 1400 K in 9 ps and then to 100 K, and relaxed it. r²SCAN at 500 eV (PAW, Γ point, dipole correction) then relaxed it for up to 12 steps, towards 0.12 eV/Å. Atoms tagged 0 stayed where the potentials put them, and those tagged 2 moved as one body. The undoped stacks' and crystalline oxides' values were calculated beforehand in the DFT code, with the same PAW files. A threshold shift is the vacuum step of a blank, which is the same stack with a layer of HfO₂, less this stack's.", "check_against_measurements": "This method missed its check: for six elements, differences between mean shifts were 0.32 V off, where 0.25 was allowed and predicting no change gives 0.44. That supports a large change's direction, and not its size. The other quantities are unchecked. No measured shift was compared for Ca. No measured shift was compared for U.", "limits": "There is no silicon channel, gate metal or fixed charge, and the layer was put at the interface by hand. The potentials have no explicit long-range electrostatics. PET-MAD's energies favour large dipoles more than r²SCAN's do, so it probably exaggerates differences between layers. The slab's free faces can set its gap. The melt's height is fixed by an assumed volume for each oxide, which the added thickness mostly repeats.", "note": "This is one small glass. Its step scatters from glass to glass by 0.6 to 1.2 V, depending on the layer, so only the mean of many is a prediction. A state's shares are as the DFT code divides it among the atoms, and another division would give other shares.", "zero_of_the_shifts": "The blank only adds HfO₂ to HfO₂, which should shift nothing, yet its vacuum step lies 0.26 ± 0.05 V from that of the stack with no layer, for an unknown cause. So the zero of these shifts is unsure by about that much, and those from the blank were mostly more negative than the measured ones.", "threshold_shift_of_all_cells_V": {"mean": -0.321, "standard_error": 0.074, "cells": 124, "mean_from_the_stack_with_no_layer": -0.041}, "r2SCAN": {"vacuum_step_hafnia_less_silica_eV": -0.097, "slab_gap_eV": 1.111, "highest_filled_state_shares": {"Si": 0.0, "O": 0.96, "Hf": 0.04, "U": 0.0, "Ca": 0.0}, "lowest_empty_state_shares": {"Si": 0.0, "O": 0.11, "Hf": 0.0, "U": 0.88, "Ca": 0.0}, "threshold_shift_V": -1.295, "largest_force_left_eV_per_angstrom": 0.122, "dopants": {"Ca": {"effective_coordination_number": 5.54, "oxygen_bond_angstrom": 2.357, "share_of_its_oxygens_on_Si": 0.45, "share_of_its_oxygens_on_Hf": 0.4}, "U": {"effective_coordination_number": 4.19, "oxygen_bond_angstrom": 2.014, "share_of_its_oxygens_on_Si": 0.3, "share_of_its_oxygens_on_Hf": 0.55}}, "Si_O_Si_bridges": 42, "oxygens_on_one_Si": 12, "O_O_bonds": 0}, "structure_from_the_learned_potentials": {"cell_angstrom": [10.5, 10.5, 30.0], "elements": "Si O O O O O O O O O Si Si O Si O O O O O Si O O Si Si Si O O Si O O O O O Si Si Si Si O O O Si O Si O O Si O Si O O O O O O O Si Si O O Si O Si Si O O Si O O O O O Si Hf Hf O Hf Hf O O O Hf O Hf O O O O O O O O O O O Hf Hf O O O O O O O O O O O Hf O O O Hf O Hf Hf O Hf O O Hf O Hf Hf O O Hf O O Hf O O Hf Hf O Hf O O O Hf O Hf O O Hf O O O U O O O U U O O O O Ca O Ca O Ca O O O O Ca U", "tags": "010010000000111110100001100110100011110101010110101010110010011000011110111212122212222222211122112221121221121212111212122211122111212111121221111111111111111111111111", "positions_angstrom": [[1.001, 0.464, 6.441], [0.054, 0.624, 10.688], [0.733, 9.462, 5.814], [10.414, 1.648, 6.099], [3.269, 10.339, 12.879], [9.079, 9.995, 8.778], [3.467, 5.588, 7.653], [7.79, 6.24, 5.453], [2.524, 7.428, 5.828], [0.857, 7.606, 7.766], [3.625, 1.691, 6.904], [9.263, 5.832, 6.035], [9.184, 2.186, 12.924], [4.669, 10.048, 12.219], [9.274, 6.75, 16.522], [7.019, 3.872, 12.341], [6.926, 6.51, 11.774], [1.061, 4.887, 8.002], [6.47, 2.166, 16.057], [0.24, 6.236, 8.395], [2.949, 3.075, 7.391], [9.174, 3.035, 8.132], [0.988, 7.881, 6.163], [6.603, 4.965, 11.199], [1.848, 6.209, 13.51], [4.939, 6.402, 5.504], [7.831, 2.153, 6.074], [3.208, 3.282, 13.662], [0.969, 8.88, 10.008], [4.55, 7.909, 7.585], [4.926, 2.291, 9.993], [6.599, 3.22, 8.132], [0.977, 0.293, 8.046], [2.572, 4.368, 8.265], [8.584, 3.303, 12.006], [0.151, 10.222, 9.38], [0.695, 7.588, 10.954], [7.362, 8.984, 10.66], [10.41, 6.859, 5.443], [5.209, 8.469, 12.24], [3.802, 6.824, 6.62], [8.33, 2.624, 10.488], [9.294, 2.764, 6.509], [7.466, 4.827, 9.833], [5.089, 1.95, 6.237], [6.229, 7.889, 11.167], [2.85, 4.017, 9.806], [7.906, 3.385, 9.109], [2.737, 4.848, 13.529], [3.947, 0.714, 8.138], [5.968, 0.326, 12.873], [9.305, 6.053, 7.66], [0.201, 3.338, 16.507], [6.349, 5.993, 7.614], [1.754, 6.883, 11.993], [4.075, 3.466, 10.713], [7.565, 9.588, 9.108], [6.233, 4.165, 5.678], [2.926, 8.988, 16.371], [6.339, 5.727, 6.008], [6.504, 0.295, 8.883], [5.001, 0.772, 9.38], [1.89, 7.804, 15.91], [2.498, 0.951, 5.993], [7.126, 8.416, 8.089], [6.422, 2.822, 6.545], [9.533, 4.225, 5.783], [0.362, 5.921, 14.165], [5.515, 7.269, 9.868], [2.532, 7.304, 14.476], [4.558, 10.308, 10.584], [5.906, 7.376, 8.32], [1.655, 3.392, 20.355], [8.862, 5.388, 20.261], [5.015, 4.744, 11.016], [8.816, 7.002, 24.128], [6.806, 0.302, 19.219], [1.812, 8.256, 22.544], [3.118, 7.007, 19.592], [1.816, 0.281, 22.739], [3.565, 9.668, 23.028], [5.315, 8.256, 22.546], [4.828, 9.241, 17.024], [0.068, 5.852, 24.552], [3.565, 3.045, 24.499], [8.815, 5.529, 22.742], [0.065, 8.292, 24.501], [5.313, 3.005, 22.543], [7.061, 3.044, 24.498], [7.064, 8.294, 24.504], [3.566, 0.605, 24.552], [10.209, 7.015, 20.234], [3.586, 9.115, 20.91], [4.317, 4.386, 16.493], [3.565, 4.417, 23.028], [0.065, 9.666, 23.03], [4.558, 2.966, 14.438], [8.302, 0.602, 15.074], [0.066, 3.043, 24.497], [7.064, 0.604, 24.557], [1.816, 3.006, 22.543], [5.237, 0.57, 17.943], [10.4, 0.662, 16.815], [3.566, 5.854, 24.555], [0.036, 9.624, 20.858], [8.814, 8.256, 22.546], [5.317, 0.28, 22.738], [0.026, 0.214, 18.838], [4.576, 7.056, 17.167], [5.314, 5.531, 22.739], [8.768, 9.508, 18.706], [7.065, 9.667, 23.032], [2.027, 2.293, 14.166], [1.817, 7.001, 24.126], [5.429, 3.542, 20.362], [2.514, 1.461, 16.853], [6.267, 0.491, 14.834], [8.814, 0.28, 22.743], [3.518, 4.007, 20.962], [5.316, 1.752, 24.126], [4.4, 0.415, 15.588], [8.815, 1.752, 24.128], [5.314, 7.002, 24.128], [7.063, 5.855, 24.552], [0.921, 1.746, 19.662], [4.526, 2.241, 16.814], [9.22, 4.816, 18.458], [0.066, 0.604, 24.553], [1.816, 1.753, 24.126], [0.046, 4.367, 20.927], [1.459, 9.414, 18.723], [1.812, 8.349, 20.354], [7.064, 4.417, 23.028], [0.677, 0.056, 13.933], [0.066, 4.417, 23.027], [8.255, 1.46, 18.258], [7.203, 4.358, 20.909], [5.69, 8.799, 18.857], [5.247, 7.61, 20.344], [1.818, 5.531, 22.736], [8.794, 8.458, 20.435], [3.561, 8.295, 24.498], [8.814, 3.006, 22.544], [8.729, 2.035, 16.448], [7.437, 6.965, 20.327], [7.107, 9.605, 20.907], [2.086, 4.434, 18.657], [8.952, 6.654, 13.187], [0.59, 8.732, 15.746], [9.931, 8.004, 11.885], [7.748, 5.827, 14.333], [3.611, 5.582, 18.016], [10.087, 5.107, 16.566], [9.307, 4.805, 12.099], [5.22, 5.684, 19.559], [4.604, 3.138, 18.595], [8.488, 8.405, 13.899], [6.275, 4.314, 15.083], [8.36, 3.957, 15.996], [8.881, 9.046, 16.163], [6.433, 9.268, 15.877], [1.658, 1.18, 12.117], [3.37, 2.852, 12.038], [6.212, 1.735, 20.302], [1.712, 6.456, 16.827], [0.212, 6.38, 9.979], [9.082, 10.467, 12.674], [1.719, 0.448, 15.454]]}, "structure_after_r2SCAN": {"cell_angstrom": [10.5, 10.5, 30.0], "elements": "Si O O O O O O O O O Si Si O Si O O O O O Si O O Si Si Si O O Si O O O O O Si Si Si Si O O O Si O Si O O Si O Si O O O O O O O Si Si O O Si O Si Si O O Si O O O O O Si Hf Hf O Hf Hf O O O Hf O Hf O O O O O O O O O O O Hf Hf O O O O O O O O O O O Hf O O O Hf O Hf Hf O Hf O O Hf O Hf Hf O O Hf O O Hf O O Hf Hf O Hf O O O Hf O Hf O O Hf O O O U O O O U U O O O O Ca O Ca O Ca O O O O Ca U", "tags": "010010000000111110100001100110100011110101010110101010110010011000011110111212122212222222211122112221121221121212111212122211122111212111121221111111111111111111111111", "positions_angstrom": [[1.001, 0.464, 6.441], [0.08, 0.678, 10.659], [0.733, 9.462, 5.814], [10.414, 1.648, 6.099], [3.377, 10.393, 13.007], [9.079, 9.995, 8.778], [3.467, 5.588, 7.653], [7.79, 6.24, 5.453], [2.524, 7.428, 5.828], [0.857, 7.606, 7.766], [3.625, 1.691, 6.904], [9.263, 5.832, 6.035], [8.966, 2.216, 13.015], [4.749, 10.108, 12.257], [9.452, 6.781, 15.96], [6.916, 3.929, 12.297], [6.982, 6.565, 11.703], [1.061, 4.887, 8.002], [6.705, 2.281, 15.823], [0.24, 6.236, 8.395], [2.949, 3.075, 7.391], [9.174, 3.035, 8.132], [0.988, 7.881, 6.163], [6.628, 5.047, 11.13], [1.998, 6.265, 13.347], [4.939, 6.402, 5.504], [7.831, 2.153, 6.074], [3.271, 3.333, 13.554], [0.937, 8.904, 10.001], [4.55, 7.909, 7.585], [4.982, 2.344, 9.894], [6.599, 3.22, 8.132], [0.977, 0.293, 8.046], [2.572, 4.368, 8.265], [8.487, 3.341, 12.042], [0.139, 10.241, 9.371], [0.703, 7.592, 10.933], [7.384, 9.018, 10.658], [10.41, 6.859, 5.443], [5.239, 8.523, 12.233], [3.802, 6.824, 6.62], [8.3, 2.648, 10.512], [9.294, 2.764, 6.509], [7.527, 4.856, 9.796], [5.089, 1.95, 6.237], [6.251, 7.93, 11.159], [2.853, 4.01, 9.802], [7.906, 3.385, 9.109], [2.878, 4.899, 13.342], [3.947, 0.714, 8.138], [6.083, 0.376, 12.804], [9.305, 6.053, 7.66], [0.38, 3.382, 16.513], [6.349, 5.993, 7.614], [1.889, 6.948, 11.843], [4.156, 3.516, 10.634], [7.565, 9.588, 9.108], [6.233, 4.165, 5.678], [3.132, 9.1, 16.123], [6.339, 5.727, 6.008], [6.504, 0.295, 8.883], [5.009, 0.796, 9.375], [2.106, 7.888, 15.715], [2.498, 0.951, 5.993], [7.126, 8.416, 8.089], [6.422, 2.822, 6.545], [9.533, 4.225, 5.783], [0.528, 5.939, 13.987], [5.502, 7.338, 9.865], [2.723, 7.344, 14.292], [4.498, 10.426, 10.636], [5.906, 7.376, 8.32], [1.928, 3.558, 20.157], [9.13, 5.576, 20.092], [5.049, 4.838, 10.857], [9.095, 7.183, 23.926], [7.066, 0.482, 19.005], [2.091, 8.437, 22.342], [3.253, 7.046, 19.42], [2.095, 0.463, 22.536], [3.844, 9.849, 22.825], [5.594, 8.437, 22.344], [5.031, 9.355, 16.902], [0.347, 6.033, 24.35], [3.844, 3.226, 24.297], [9.094, 5.711, 22.54], [0.344, 8.473, 24.298], [5.592, 3.187, 22.34], [7.34, 3.225, 24.296], [7.344, 8.476, 24.301], [3.845, 0.786, 24.35], [10.455, 7.2, 20.043], [3.878, 9.224, 20.683], [4.617, 4.556, 16.36], [3.844, 4.598, 22.825], [0.344, 9.848, 22.828], [4.553, 3.017, 14.43], [8.554, 0.563, 14.99], [0.345, 3.225, 24.295], [7.343, 0.786, 24.355], [2.095, 3.188, 22.34], [5.45, 0.734, 17.798], [10.705, 0.743, 16.578], [3.845, 6.036, 24.353], [0.327, 9.813, 20.632], [9.093, 8.438, 22.344], [5.596, 0.462, 22.536], [0.375, 0.348, 18.655], [4.724, 7.233, 17.021], [5.593, 5.712, 22.537], [9.075, 9.688, 18.505], [7.344, 9.848, 22.83], [2.039, 2.364, 13.947], [2.096, 7.183, 23.924], [5.701, 3.72, 20.181], [2.732, 1.586, 16.546], [6.527, 0.532, 14.749], [9.093, 0.461, 22.541], [3.782, 4.215, 20.741], [5.595, 1.933, 23.924], [4.677, 0.47, 15.472], [9.094, 1.934, 23.925], [5.594, 7.183, 23.926], [7.342, 6.036, 24.35], [1.252, 1.888, 19.46], [4.729, 2.359, 16.657], [9.378, 5.13, 18.208], [0.345, 0.786, 24.351], [2.095, 1.935, 23.924], [0.311, 4.536, 20.7], [1.793, 9.554, 18.505], [2.094, 8.486, 20.165], [7.343, 4.599, 22.825], [0.789, 0.156, 13.723], [0.345, 4.599, 22.825], [8.48, 1.63, 17.96], [7.474, 4.551, 20.699], [5.967, 8.966, 18.696], [5.594, 7.781, 20.194], [2.097, 5.713, 22.534], [9.071, 8.661, 20.252], [3.84, 8.476, 24.296], [9.093, 3.187, 22.342], [9.006, 2.136, 16.176], [7.698, 7.171, 20.174], [7.386, 9.804, 20.699], [2.253, 4.546, 18.422], [8.958, 6.7, 13.317], [0.808, 8.826, 15.509], [9.988, 7.953, 11.935], [7.436, 6.152, 14.225], [3.86, 5.688, 17.896], [10.347, 5.182, 16.374], [9.206, 4.832, 12.203], [5.497, 5.876, 19.37], [4.786, 3.308, 18.431], [8.542, 8.499, 13.853], [6.406, 4.334, 14.845], [8.69, 4.111, 15.591], [9.099, 9.117, 16.137], [6.678, 9.343, 15.842], [1.873, 1.141, 11.908], [3.556, 2.846, 11.973], [6.519, 1.938, 20.066], [1.891, 6.574, 16.657], [0.185, 6.39, 9.972], [9.221, 10.506, 12.649], [1.936, 0.465, 15.206]]}, "run_times": ["melt and quench of 2 cells with the learned potential PET-MAD, 64 runs (168 atoms): 3,967 to 7,503 s each on 4 vCPUs (AMD EPYC).", "r²SCAN relaxation, 128 runs (168 atoms): 435 to 2,648 s each on 16 vCPUs (AMD EPYC, Intel Xeon).", "HSE06 single point, 4 runs (168 atoms): 721 to 2,052 s each on 16 vCPUs (AMD EPYC, Intel Xeon)."]}